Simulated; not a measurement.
{"formula": "Y1.5Zr4.5FeSb2", "space_group": "P-62m", "property": "random alloy", "of": {"alloy": "(Y1-xZrx)6FeSb2", "x": 0.75}, "method": {"name": "r²SCAN+rVV10 on a special quasirandom cell of 54 atoms, at 0 K and without the entropy of mixing", "program": "The DFT code, and icet 4.0 for the arrangement", "known_error": "We have no test on such alloys, and in our tests on eight alloys of two metals, the mixing energy missed the measured or fitted one by 17 meV per atom on average, and by 48 in Cu–Au."}, "notes": ["In our tests on small cells of metals, the k-points left errors of up to 4 meV per atom in the mixing energy. That couldn't be checked here, and the error may be larger.", "In our tests on metals, r²SCAN made strong magnets' moments 14% too large on average, and gave moments to many that have no magnetic order, which can also shift a mixing energy.", "Without a U, r²SCAN's gap in a compound with moments on an open d shell can be several times too narrow, or missing.", "Y is spread evenly over 2 kinds of site, though real atoms may prefer one.", "r²SCAN puts the magnetic metals Cr, Fe and Co too low in energy beside many of their compounds, so one that has been made can seem unstable, most of all where that element is among its competing phases. In our tests, the formation energies of CoSb, Co₂P, Zr₂Co, HfCo₂, FeGe, FeSi and Cr₃Si lay about 0.1 to 0.2 eV per atom above measured ones, but those of Pt's alloys with Cr or Fe (CrPt₃, FePt, FePt₃ and Fe₃Pt) lay about as far below."], "caution": "Some of these results are doubtful; see the notes after them.", "values": {"mixing_energy_meV_per_atom": 46.9, "interaction_parameter_eV_per_shared_site": 0.375, "formation_energy_eV_per_atom": -0.533, "net_spin_moment_μB_per_atom": null, "mean_sizes_of_spin_moments_in_atomic_spheres_μB": {"Zr": 0.08, "Fe": 2.11}, "density_g_per_cm3": 6.89, "volume_Å3_per_atom": 22.59, "volume_above_vegards_law_percent": -0.4}, "structure": {"cell": {"a": 7.866, "c": 3.795}, "sites": [[{"Y": 0.25, "Zr": 0.75}, "3f", 0.4023, 0, 0], [{"Y": 0.25, "Zr": 0.75}, "3g", 0.7604, 0, 0.5], ["Fe", "1a", 0, 0, 0], ["Sb", "2d", "1/3", "2/3", 0.5]], "relaxed_in": "r²SCAN+rVV10", "starting_structure": "one between the relaxed Y6FeSb2 and Zr6FeSb2, both begun in the structure of Y6FeSb2, which is a measured one from the Crystallography Open Database"}, "ground_state": {"method": "r²SCAN+rVV10", "program": "dft", "energy_above_hull_meV_per_atom": 118}, "notes_on_the_results": {"notes": ["The cell didn't keep the structure that is given, since the atoms of one kind of site moved 0.14 Å together, so its values are those of a distorted form.", "Among measured and predicted phases the hull is of YZrSb (P4/nmm), Zr6FeSb2 (P-62m), ZrFe2 (Fd-3m) and Zr, and lies 71 meV per atom below the end members in this structure, from which the mixing energy is taken.", "The cell's spins were started in the antiferromagnetic order that was found for Zr6FeSb2. No other start was tried, so a lower state may exist, and a real alloy's spins may be disordered. The mixing energy is taken from each end member's own lowest state, which for Y6FeSb2 is antiferromagnetic.", "Zr6FeSb2 has no spin on some or all of the sites of Y, whose spins were started in both directions, which needn't be their own order.", "The cell's net moment of 0.01 μB per atom doesn't count as a value, since it depends on how this one arrangement shares the atoms between the two directions of spin.", "The structure is the supercell's average, in Y6FeSb2's symmetry, and the atoms lie up to 0.31 Å from its sites. A learned potential took the relaxation's first steps, and DFT finished it.", "The formation energy is relative to ω-Zr (lower in r²SCAN+rVV10 than its usual form), hcp Y (ferromagnetic in r²SCAN+rVV10, unlike the real metal; the moments lower that metal by about 40 meV per Y atom), ferromagnetic bcc Fe and rhombohedral Sb."]}, "run_times": {"this_property": ["r²SCAN+rVV10 single point, 3 runs (9 atoms): from 18 s (250 k-points, light settings) to 52 s (250 k-points, spin-polarised, light settings) on 4 vCPUs (AMD EPYC), summing to 97 s.", "r²SCAN+rVV10 single point, 8 runs (spin-polarised): from 19 s (9 atoms, 360 k-points, light settings) to 4.3 min (36 atoms, 120 k-points, light settings) on 16 vCPUs (AMD EPYC), summing to 13 min.", "r²SCAN+rVV10 relaxation, 3 runs (spin-polarised): from 30 s (9 atoms, 225 k-points, 5 steps) to 5.2 min (36 atoms, 42 k-points, 7 steps) on 16 vCPUs (AMD EPYC), summing to 7.9 min.", "r²SCAN+rVV10 single point, 2 runs (18 atoms, spin-polarised, light settings): 26 s (5×5×5 k-mesh) and 62 s (180 k-points) on 16 vCPUs (AMD EPYC).", "r²SCAN+rVV10 single point (36 atoms, 120 k-points, spin-polarised, light settings): 10 min on 32 vCPUs (Intel Xeon).", "r²SCAN+rVV10 single point with band energies (36 atoms, 144 k-points, bands at 66 k-points, spin-polarised): 9.9 min on 16 vCPUs (AMD EPYC).", "r²SCAN+rVV10 single point with density of states (36 atoms, 24 k-points, 192-point k-mesh for the density of states, spin-polarised): 3.5 min on 16 vCPUs (AMD EPYC).", "r²SCAN+rVV10+SOC single point with density of states, with its SCF unconverged (36 atoms, 24 k-points, 192-point k-mesh for the density of states): 67 min on 16 vCPUs (AMD EPYC).", "r²SCAN+rVV10+SOC single point with density of states (36 atoms, 24 k-points, 192-point k-mesh for the density of states): 93 min on 32 vCPUs (AMD EPYC).", "The learned potential PET-OMat, first guess at the structure, which DFT may not use (9 atoms): 8 s on 4 vCPUs (Intel Xeon).", "r²SCAN+rVV10 single point, 6 runs (9 atoms): from 18 s (275 k-points, light settings) to 38 s (396 k-points, spin-polarised, light settings) on 4 vCPUs (Intel Xeon), summing to 3.0 min.", "r²SCAN+rVV10 single point, 16 runs (spin-polarised): from 8 s (9 atoms, 576 k-points, light settings) to 7.2 min (54 atoms, 90 k-points) on 16 vCPUs, summing to 22 min.", "r²SCAN+rVV10 relaxation, 2 runs (spin-polarised): 13 s (9 atoms, 250 k-points, 5 steps) and 12 min (54 atoms, 40 k-points, 7 steps) on 16 vCPUs (AMD EPYC).", "r²SCAN+rVV10 single point with band energies (18 atoms, 336 k-points, bands at 128 k-points, spin-polarised): 68 s on 16 vCPUs (AMD EPYC).", "The learned potential PET-OMat, relaxations of the shaken end members, with the choice of their supercell (54 atoms): 25 s on 4 vCPUs (Intel Xeon).", "icet and the learned potential PET-OMat, search for a special quasirandom structure, and its relaxation to start DFT from (54 atoms): 29 s on 4 vCPUs (Intel Xeon).", "Together these used 92 vCPU-hours.", "Of these, the runs added for a random alloy's supercell (methods run: r²SCAN+rVV10, a learned potential) used 24 vCPU-hours.", "A calculation may also rest on runs that weren't added for it.", "Its runs, timed or not, include those on its pure end members."]}}